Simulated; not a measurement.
{"formula": "Tl2C2O4", "space_group": "P2_1/c", "property": "relaxed structure and formation energy", "method": {"name": "r²SCAN+rVV10", "program": "our DFT code", "known_error": "On layered crystals in our tests, it missed measured formation enthalpies by 0.08 eV per atom and volumes by 1.9% on average. Its competing phases and elements may have used any of our builds. Put on one zero, their energies agreed within 0.13 meV per atom in nine of ten, but about one magnetic run in fifty ended in another state."}, "notes": ["A learned potential took the relaxation's first steps, and DFT finished it. No distortion of lower symmetry was looked for, except any that an order of spins or orbitals brings, so the crystal may be unstable against one.", "The values with spin–orbit coupling rest on a further run, with no atom moved. All the others leave it out. In our tests on six compounds, our DFT code and VASP differed by 0.01 eV per atom on average in the coupling's effect on the formation energy.", "The hull is built from a list of measured and predicted phases of these elements, in the same method. Most of those were relaxed by a learned potential and then loosely by DFT, which in a few left the potential's cell as it was.", "Without spin–orbit coupling, which lowers free atoms of Tl, Pb, Bi and Po, the cohesive energy is too high.", "A label such as O1 counts that element's sites, in the structure's order.", "The formation energy is relative to hcp Tl, graphite and O₂ molecules.", "Our list of phases has no other structure of this formula, so none was compared.", "The gap in r²SCAN+rVV10 is typically 20 to 30% too narrow, by our tests."], "structure": {"cell": {"a": 6.634, "b": 5.704, "c": 6.51, "beta": 98.07}, "sites": [["Tl", "4e", 0.1817, 0.0633, 0.3252], ["C", "4e", 0.43, 0.598, 0.4457], ["O", "4e", 0.2416, 0.5788, 0.4473], ["O", "4e", 0.4849, 0.2354, 0.6359]], "relaxed_in": "r²SCAN+rVV10", "before_relaxation": {"source": "a measured one from the Crystallography Open Database", "space_group": "P2_1/c", "cell": {"a": 6.614, "b": 5.84, "c": 6.662, "beta": 99.22}, "sites": [["Tl", "4e", 0.1884, 0.0566, 0.3244], ["C", "4e", 0.433, 0.592, 0.446], ["O", "4e", 0.242, 0.569, 0.436], ["O", "4e", 0.4872, 0.2424, 0.64]]}}, "values": {"formation_energy_eV_per_atom": -1.152, "energy_above_hull_meV_per_atom": 39, "cohesive_energy_eV_per_atom": 5.09, "band_gap_eV": 2.97, "gap_is_direct": false, "least_direct_gap_eV": 3.11, "density_g_per_cm3": 6.76, "volume_Å3_per_atom": 15.25, "magnetic_order": "none", "formation_energy_with_spin_orbit_eV_per_atom": -1.108, "band_gap_with_spin_orbit_eV": 2.92, "least_direct_gap_with_spin_orbit_eV": 3.07, "dimensions_of_bonding": 2, "is_polar": false, "nearest_neighbours_Å": {"C–O": 1.26, "Tl–O": 2.67}, "neighbours": {"Tl": "7 O at 2.67 to 3.11 Å", "C": "2 O at 1.26 Å (125° apart) and 1 C at 1.56 Å", "O1": "1 C at 1.26 Å and 4 Tl at 2.67 to 3.11 Å", "O2": "1 C at 1.26 Å and 3 Tl (1 at 2.75, 1 at 2.78 and 1 at 2.82 Å)"}, "shortest_distances_of_other_pairs_Å": {"Tl–C": 3.16, "Tl–Tl": 3.61}, "lowest_mixture_of_other_formulas": [{"formula": "Tl2CO3", "space_group": "C2/m", "share_of_atoms": 0.75, "formation_energy_eV_per_atom": -1.243, "structure_is_from": "the Materials Project"}, {"formula": "CO2", "space_group": "Pa-3", "share_of_atoms": 0.188, "formation_energy_eV_per_atom": -1.384, "structure_is_from": "the Materials Project"}, {"formula": "C", "share_of_atoms": 0.062}], "energy_above_that_mixture_meV_per_atom": 39}, "measured": ["Measured at an unlisted temperature: a = 6.614 Å, b = 5.840 Å, c = 6.662 Å and β = 99.22° (Nagy et al., Inorganic Chemistry, 2005; COD 4308986). The relaxed volume is 4.0% smaller. In the measured cell, the relaxed fractional coordinates put every atom within 0.10 Å of its measured place. One C atom's nearest C in the measured crystal lies at 1.50 Å, and in the relaxed one those two lie 1.56 Å apart. Either the calculation or the measurement may be at fault, since published coordinates are often much less sure than the cell.", "Measured: volume 15.88 Å³/atom (296 K, diffraction)."], "notes_on_the_results": {"notes": ["Through its 7 O, Tl shares edges with 6 Tl, and corners with 6 Tl. That count leaves out C.", "The strongest bonds, judged by their lengths, form layers, and the shortest contact between those is Tl–O at 3.11 Å.", "The relaxed crystal is itself among the listed phases, one from the Materials Project, and the Materials Project or the COD lists a sample in its space group.", "No moments survive from a start with parallel spins.", "The band gap is indirect, from a point near k = (0.5, 0.18, 0) to Γ. The least direct gap lies at the zone-boundary point k = (0.5, 0, 0). Here k is in the reciprocal axes of the conventional cell."]}, "run_times": {"relaxation_and_ground_state": ["Our DFT code, r²SCAN+rVV10 single point, 2 runs (16 atoms): 6 s (24 k-points) and 14 s (36 k-points, spin-polarised) on 4 vCPUs (AMD EPYC).", "Our DFT code, r²SCAN+rVV10 relaxation, 2 runs (16 atoms): 9 s (168 k-points, 2 steps) and 12 s (36 k-points, 10 steps) on 16 vCPUs (AMD EPYC).", "Our DFT code, r²SCAN+rVV10 single point with band energies, 2 runs (16 atoms, 36 k-points): 7 s (bands at 28 k-points) and 8 s (bands at 96 k-points) on 16 vCPUs (AMD EPYC).", "Our DFT code, r²SCAN+rVV10 single point with band energies (16 atoms, 36 k-points, bands at 8 k-points): 12 s on 4 vCPUs (AMD EPYC).", "Our DFT code, r²SCAN+rVV10+SOC single point with band energies (16 atoms, 24 k-points, bands at 15 k-points): 8 s on 16 vCPUs (AMD EPYC).", "Together these used 14 vCPU-minutes."]}}